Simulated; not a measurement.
{"formula": "AuNb(PO4)2", "space_group": "C2/m", "property": "refractive index and optical absorption", "method": {"name": "r²SCAN by independent particles, moved to HSE06's gap, without excitons, local fields, phonons or spin–orbit coupling", "program": "dft", "known_error": "In our tests on 54 crystals with direct gaps over 1.2 eV, it missed the refractive index measured below the gap by 3% on average, while Abbe numbers were about a quarter too high, and absorption near the edge was often only half the measured."}, "notes": ["If p, d or f levels of Au form a band edge, spin–orbit coupling mixes them, which can brighten a weak or forbidden transition, though not one that parity forbids, and can shrink the spread between polarisations.", "The onsets share the error of HSE06's gap. In our tests on 25 oxides of early transition metals to which it gave 2 to 4 eV, HSE06 missed the measured gap, mostly an edge of absorption, by 0.4 eV on average, and was usually too wide.", "Coordinates of k are in the reciprocal axes of the conventional cell.", "The remaining notes are on the crystal's structure and ground state.", "In our tests on compounds of Rh, Ir, Pd, Pt or Au with oxygen or a halogen, the gap in r²SCAN was typically 30 to 50% narrower than HSE06's, which may itself be too wide.", "With spin–orbit coupling a gap in r²SCAN is usually too narrow, so it needn't be nearer the real one than the gap without."], "caution": "Some of these results are doubtful; see the notes after them.", "values": {"refractive_index_at_long_wavelengths": 1.83, "electronic_permittivity": 3.34, "refractive_index_at_589_nm": 1.9, "refractive_index_at_589_nm_by_polarisation": {"along b": 1.88, "at 10° from a": 1.9, "at 24° from c": 1.93}, "birefringence_at_long_wavelengths": 0.035, "birefringence_at_589_nm": 0.052, "abbe_number": null, "onset_of_direct_absorption_at_1_per_μm_eV": 2.66, "onset_above_band_gap_eV": 0.14, "onset_of_direct_absorption_at_10_per_μm_eV": 3.36, "direct_absorption_at_589_nm_per_μm": 0, "efficiency_of_an_ideal_solar_cell_0.5_μm_thick_by_direct_absorption_percent": 8.6}, "structure": {"cell": {"a": 8.915, "b": 5.263, "c": 8.488, "beta": 103.99}, "sites": [["Au", "2a", 0, 0, 0], ["Nb", "2c", 0, 0, 0.5], ["P", "4i", 0.2963, 0, 0.2965], ["O", "4i", 0.1764, 0, 0.4017], ["O", "4i", 0.2245, 0, 0.118], ["O", "8j", 0.0998, 0.2649, 0.6534]], "relaxed_in": "r²SCAN", "starting_structure": "a calculated one from the Alexandria database"}, "ground_state": {"method": "r²SCAN", "program": "dft", "energy_above_hull_meV_per_atom": 30, "magnetic_order": "none"}, "notes_on_the_results": {"notes": ["Every transition is moved up by 0.82 eV, which makes the least direct gap 2.62 eV, as in HSE06. The band gap in HSE06 is 2.53 eV, and without phonons nothing is absorbed between the two.", "The transition across r²SCAN's least direct gap, at the zone-boundary point k = (0, 0, 0.5), is weak: its Kane energy 2|p|²/m is 0.12 eV, as a mean over polarisations. That is summed over the 2 transitions within about 0.03 eV of the lowest. The first transition at that point whose mean Kane energy is 1 eV or more lies 2.30 eV higher.", "Some polarisation reaches 1 per μm at 2.64 eV, and at 2.78 eV all of them do, a spread of 0.15 eV. The first polarisation lies at 30° from c and the last at 44° from a, 89° apart.", "Up to 10 eV, the mean ε₂, smoothed, has peaks of 1.0 at 3.4 eV, 4.5 at 5.3 eV, 2.2 at 6.7 eV and 2.6 at 9.2 eV.", "The mean index rises by 0.0987 from 656 to 486 nm, for an Abbe number of 9.2, which doesn't count, since the crystal absorbs at or near those wavelengths.", "Sunlight (AM1.5G) offers 5.9 mA/cm² above the band gap of 2.53 eV, of which a film 500 nm thick on a mirror, with no reflection at its front, absorbs 4.2 by direct transitions. With only the radiative loss of a perfect absorber with that gap, a film's efficiency would be 8.6%.", "Spin–orbit coupling, which is left out, narrows the least direct gap by 0.27 eV, and may move the onsets by as much."]}, "run_times": {"this_property": ["HSE06 single point with band energies (12 atoms, 63 k-points, bands at 5 k-points): 24 s on 16 vCPUs (AMD EPYC).", "r²SCAN single point with independent-particle optics, 2 runs (12 atoms, 96 k-points): 13 s (1 k-point for the optics, 24 empty bands) and 3.9 min (45 empty bands) on 4 vCPUs (AMD EPYC).", "Together these used 23 vCPU-minutes."]}}